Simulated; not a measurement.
{"step": "CHCHC* → CHC* + CH*", "face": "Ru(10-11)", "about": "Part of a network of reactions for the thermal atomic layer deposition of Ru on itself. The slab was cut from the crystal at rev-vdW-DF2's lattice (a = 2.711, c = 4.276 Å), and is 6.5 Å thick, with its lowest 50% of atoms held. In rev-vdW-DF2 its surface energy is 10% above that of the lowest face that was tried, (0001). In rev-vdW-DF2's tests of this slab with Cl, CO and an adatom, a finer k-mesh than the energies' moved an energy of adsorption by up to 0.02 eV (1.0%), a wider cell (where the site was the same) by 0.008 eV (0.4%), and more held layers by 0.09 eV (4.8%), where the percentages are of those energies' mean size.", "method": "Plane-wave PAW DFT in our DFT code. rev-vdW-DF2 made the structures and vibrations, from starts that learned potentials proposed, and r²SCAN+rVV10, optB88-vdW and RPBE are single points on those structures. optB88-vdW is close kin to rev-vdW-DF2, so their agreement shows little, and RPBE has no dispersion, so it binds large fragments too weakly. A star marks what is adsorbed. Each fragment is alone in its cell on a clean face, where a film that grows is crowded and rough. Energies are electronic, with no zero-point energy unless they say so. The slab is Ru56, with its lowest 28 atoms held, in a cell of 0.93 nm² by 22.5 Å, with a dipole correction. Its k-mesh is 2×2 shifted for structures and 3×3 for energies, which are extrapolated from a Gaussian smearing of 0.2 eV. Each energy had a search for lower electronic states. rev-vdW-DF2's also tested for a magnet, and the other methods have spin only where it found one. Wavenumbers are with the slab held still, so by the reduced mass the stretch of a bond to one of its atoms is too low, by up to about half where that atom is much the lighter. Reactants and products are each at their lowest found, and apart, from runs that aren't among those timed here. Atoms count as bonded within 1.22 times the sum of their covalent radii plus 0.1 Å, and hollows of different stacking aren't told apart.", "search": "The learned potential PET-MAD began 18 scans and 40 guesses with the bonds half made, and refined the lowest, which it also tried at 24 other places. Another learned potential climbed from 32 copies of the lowest tops. DFT tried 1 of the lowest paths, and a lower one may exist. Moves between sites and conformers are taken to be faster than the step. One calculator jumped between all these structures, which is the likely cause of any warning on its trajectory's energy.", "known_errors": ["Against 15 barriers of small molecules on Ru, Rh, Ir and NiAl, derived from measurements (three are those of functionals that match molecular beams, one of them RPBE), the mean absolute error was 0.41 eV (46% of the mean size) in rev-vdW-DF2, 0.50 (55%) in r²SCAN+rVV10, 0.35 (39%) in optB88-vdW and 0.16 (18%) in RPBE. On average rev-vdW-DF2 put the 7 from the gas 0.56 eV (77%) too low, the 5 splittings on the surface 0.29 eV (31%) too low and the 3 recombinations 0.28 eV (22%) too high. In rev-vdW-DF2, 29 differences between them of over 0.2 eV (0.87 on average) were 58% off, and 86% had the right sign. So rev-vdW-DF2 missed our pass mark (0.2 eV and 25%, with differences under 50% off and 85% right in sign). RPBE met it. Trends between faces are barely tested. No measured case had a halogen, a precursor or a large ligand, or was on Mo or a silicide.", "A random 162 steps were searched again on PET-MAD alone, about three times as hard and from another seed. In rev-vdW-DF2 its top was over 0.1 eV lower (about 14% of a typical barrier) in 24, and that much higher in 11. Only 10 of the lower ones were converged saddles that lead to the products, and those were at most 0.5 eV lower.", "As a test of the program alone, VASP made r²SCAN+rVV10 single points on the same structures for 1099 steps of smaller fragments without spin. Its barriers differed from our DFT code's by a mean 0.004 eV (0.6% of their mean size), and by at most 0.03."], "outcome": "The top is a saddle that was converged on DFT's forces, with a negative curvature along its mode. DFT relaxations from its two sides gave the structures before and after it. Those could stop at 0.05 eV/Å, so either may be a shelf and no true minimum.", "top_above_the_reactants_eV": {"rev-vdW-DF2": 0.54, "r²SCAN+rVV10": 0.58, "optB88-vdW": 0.59, "RPBE": 0.58, "range": "0.05 eV, 9% of their mean size (0.05 eV without RPBE)"}, "reaction_energy_eV": {"rev-vdW-DF2": -0.67, "r²SCAN+rVV10": -0.75, "optB88-vdW": -0.62, "RPBE": -0.63, "range": "0.13 eV, 19% of their mean size (0.13 eV without RPBE)", "signs": "agree"}, "rates": {"about": "By transition-state theory, at kT/h over the highest in free energy of the top and the two sides, with no tunnelling, diffusion or count of equivalent paths. Where two fragments meet, a constant is per site, and is to be multiplied by both coverages. The adsorbate's atoms vibrate harmonically on a rigid slab, with imaginary modes and those under 50 cm⁻¹ raised to that, which understates the entropy of what is loosely bound.", "°C": [200, 300, 400], "forward": {"rev-vdW-DF2_zero_point_change_to_the_top_eV": -0.08, "rev-vdW-DF2_prefactor_over_the_top_at_300_°C_per_s": "6.9e+12", "log10_rate_constant_per_s": {"rev-vdW-DF2": [7.8, 8.7, 9.4], "r²SCAN+rVV10": [7.4, 8.4, 9.1], "optB88-vdW": [7.3, 8.3, 9.0], "RPBE": [7.4, 8.4, 9.1], "range": [0.5, 0.4, 0.4], "range_without_RPBE": [0.5, 0.4, 0.4]}}, "backward": {"rev-vdW-DF2_zero_point_change_to_the_top_eV": 0.01, "rev-vdW-DF2_prefactor_over_the_top_at_300_°C_per_s": "5.8e+12", "log10_rate_constant_per_s": {"rev-vdW-DF2": [-0.3, 2.0, 3.6], "r²SCAN+rVV10": [-1.6, 1.0, 2.7], "optB88-vdW": [-0.3, 2.0, 3.6], "RPBE": [-0.3, 2.0, 3.6], "range": [1.3, 1.0, 0.9], "range_without_RPBE": [1.3, 1.0, 0.9]}}}, "in_rev-vdW-DF2": {"apart": {"CHCHC*": "C to 4 Ru; C to 2 Ru; C to 3 Ru", "CH*": "C to 4 Ru", "CHC*": "C to 4 Ru; C to 2 Ru"}, "along_the_path": {"before": {"eV_against_the_top_on_the_structures_mesh": -0.18, "parting_C2–C4_Å": 1.47, "bonded": "C to 4 Ru; C to 2 Ru; C to 3 Ru"}, "top": {"eV_against_the_top_on_the_structures_mesh": 0.0, "parting_C2–C4_Å": 1.81, "bonded": "C to 4 Ru (×2); C to 2 Ru"}, "after": {"eV_against_the_top_on_the_structures_mesh": -0.32, "parting_C2–C4_Å": 2.37, "bonded": "C to 4 Ru (×2); C to 2 Ru"}}, "at_the_top": {"bonds_to_the_slab_Å": {"C1–Ru(s)": [2.07, 2.08, 2.18, 2.22], "C2–Ru(s)": [2.15, 2.18], "C4–Ru(s)": [2.17, 2.19, 2.2, 2.22]}, "own_bonds_Å": {"C1–C2": 1.4, "C2–H3": 1.09, "C2–C4": 1.81, "C4–H5": 1.1}, "bader_charge_e": -1.09, "bader_charges_e": {"C1": -0.51, "C2": -0.23, "H3": 0.1, "C4": -0.52, "H5": 0.07}, "work_function_eV": {"clean": 5.2, "with_it": 4.74}, "d_band_centre_of_the_bonded_atoms_when_clean_eV": -1.38, "largest_move_of_a_slab_atom_Å": 0.12, "wavenumbers_cm-1": "344i 263 298 359 383 394 440 518 691 730 986 1064 1218 2914 3074", "structure_Å": "C1 0.00 0.00 0.86; C2 0.14 1.17 1.62; H3 0.27 1.25 2.70; C4 0.01 2.86 1.01; H5 0.12 3.31 2.02; Ru(s) 1.26 1.50 -0.18; Ru(s) 1.27 -1.24 -0.23; Ru(s) -1.41 1.49 0.12; Ru(s) -1.40 -1.29 0.05; Ru(s) 1.26 4.19 -0.24; Ru(s) -1.40 4.22 0.03"}}, "run_times": ["a search for a fragment's poses with the learned potential PET-MAD (61 atoms): 266 s on 16 vCPUs (Intel Xeon).", "a search for a step's saddles with the learned potential PET-MAD (61 atoms): 246 s on 16 vCPUs (AMD EPYC).", "rev-vdW-DF2 search for a saddle and its ends in our DFT code, with the learned potential PET-MAD choosing the steps (61 atoms): 187 s on 16 vCPUs (AMD EPYC).", "rev-vdW-DF2 relaxation of a slab in our DFT code (56 atoms): 27 s on 16 vCPUs (AMD EPYC).", "rev-vdW-DF2 single point on a slab in our DFT code, with a search for lower electronic states, 3 runs (56 to 61 atoms): 19 to 397 s each on 16 vCPUs (AMD EPYC, Intel Xeon).", "r²SCAN+rVV10 single point on a slab in our DFT code, with a search for lower electronic states, 2 runs (56 to 61 atoms): 134 to 253 s each on 16 vCPUs (AMD EPYC, Intel Xeon).", "optB88-vdW single point on a slab in our DFT code, with a search for lower electronic states, 2 runs (56 to 61 atoms): 40 to 45 s each on 16 vCPUs (AMD EPYC).", "RPBE single point on a slab in our DFT code, with a search for lower electronic states, 2 runs (56 to 61 atoms): 57 to 65 s each on 16 vCPUs (Intel Xeon).", "searches for saddles and their ends with a learned potential, and not DFT (61 atoms): 10 s on one shared H100.", "rev-vdW-DF2 force constants of an adsorbate by finite differences in our DFT code (61 atoms): 725 s on 16 vCPUs (Intel Xeon)."]}